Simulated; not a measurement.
{"title": "HCl breaking the Si–Si chain bond of (*Si)(*SiH)₂SiCl, on Si(110), with one H on each top Si atom", "sort": "cleavage of a chain bond", "process": "chemical etching, by neutral molecules or atoms in a vacuum, with no ions, light or solvent", "equation": "(*Si)(*SiH)₂SiCl + HCl(g) → (*Si)(*SiH)SiCl₂ + *SiH₂", "notation": "A star marks an atom that is bound to the rest of the solid, a dot a dangling bond, and (g) one molecule or atom in the gas.", "surface": "Si(110), with one H on each top Si atom. On the reacting Si atom, Cl took the place of H.", "molecules": ["HCl, hydrogen chloride"], "series": [{"series": "A molecule breaks one of a surface atom's bonds (the proton's relay: none; the surface: Si(110), with one H on each top Si atom; the site: 1; the bond: to *SiH (a chain bond); the atom's end groups: Cl; the atom's bonds to the solid: 3)", "what_changes": "the etchant", "here": "HCl"}, {"series": "A molecule breaks one of a surface atom's bonds (the etchant: HCl; the proton's relay: none; the surface: Si(110), with one H on each top Si atom; the site: 1; the atom's end groups: Cl; the atom's bonds to the solid: 3; the kind of bond: one to the solid)", "what_changes": "the bond", "here": "to *SiH (a chain bond)"}, {"series": "A molecule breaks one of a surface atom's bonds (the etchant: HCl; the proton's relay: none; the surface: Si(110), with one H on each top Si atom; the site: 1; the bond: to *SiH (a chain bond); the atom's bonds to the solid: 3)", "what_changes": "the atom's end groups", "here": "Cl"}, {"series": "A molecule breaks one of a surface atom's bonds (the etchant: HCl; the proton's relay: none; the atom's end groups: Cl; the atom's bonds to the solid: 3; the kind of bond: one to the solid)", "what_changes": "the surface and its site, and where an atom has unlike bonds the one that breaks", "here": "Si(110), with one H on each top Si atom; site 1; (*Si)(*SiH)₂SiCl; bond to *SiH (a chain bond)"}, {"series": "A molecule breaks one of a surface atom's bonds (the etchant: HCl; the proton's relay: none; the surface: Si(110), with one H on each top Si atom; the site: 1; the atom's end groups at first: Cl; the kind of bond: one to the solid; the earlier steps' gas: HCl)", "what_changes": "the number of earlier steps on that atom, and where an atom has unlike bonds the one that breaks", "here": "0, (*Si)(*SiH)₂SiCl, bond to *SiH (a chain bond)"}, {"series": "A molecule breaks one of a surface atom's bonds (the etchant: HX; the proton's relay: none; the surface: Si(110), with one H on each top Si atom; the site: 1; the bond: to *SiH (a chain bond); the atom's end groups: X; the atom's bonds to the solid: 3)", "what_changes": "the halogen X", "here": "Cl"}], "method": {"slab": "The slab was cut from the bulk crystal, with 5 atomic layers and an H-capped back. The lowest layer and its H are held. For this record DFT relaxed all but the 24 held atoms of the slab's 84 (Si₆₀H₂₃Cl), in a periodic cell of 11.53 by 10.87 Å at 90° (1.25 nm²) that is 25 Å high. The cell's sides and the held atoms' places were set beforehand, with our DFT code, another plane-wave PAW code.", "dft": "Plane-wave PAW DFT in VASP 6.6.1, with a cutoff of 500 eV, a 2×2 mesh of k-points shifted from Γ by 0.5 and 0.5 of a step, Gaussian smearing of 0.01 eV and a dipole correction. Each gas is one molecule in a box, at the same cutoff. The PAW datasets are VASP's Cl_h, H_GW and Si, whose projectors are applied in real space on slabs. Structures were converged on r²SCAN+rVV10's own forces, to 0.03 eV/Å unless a doubt says otherwise, by our optimiser, in which a learned potential only chooses the next point. Each energy is then a single point from a fresh start, with its total moment held at a whole number. Where a closed shell on a slab had orbitals that polarise easily, or a narrow gap, a start with opposed moments was tried too, and a triplet if that won, if the gap was narrow or, in r²SCAN+rVV10, if one atom had filled and empty levels close together. A molecule with a small gap was tried at other total moments. Other methods began from r²SCAN+rVV10's moments, and on a slab kept an open shell's total. The lowest state is given, and that search can miss a lower one. The values in HSE06-D3(BJ), rev-vdW-DF2 and RPBE are such single points on r²SCAN+rVV10's structures, and not those methods' own minima or saddles. RPBE has no dispersion term, so can put a state that dispersion binds, as it does a large adsorbed molecule, far too high. Short launches in RPBE start each run, seed its spins, and print the charges of r²SCAN+rVV10's orbitals, which they then hold still. Their energies and forces, of which VASP can warn, aren't used. HSE06's exact exchange is on VASP's coarser grid (PRECFOCK = Fast), which by an estimate puts about 1% of such cases off by 0.02 to 0.05 eV, or over 10% of a small value.", "search": "Paths were searched with the potential PET-MAD (PET-MAD-S 1.6, learned from r²SCAN without spin), with D3(BJ) added. From 2 choices of reacting atoms it relaxed 98 poses with the bonds half made, tried to climb from 4 of them to saddles, and drove the bonds from 10 other starts, and found 3 paths, repeats included. 3 of the lowest paths were then tried in DFT. The record gives one that runs downhill from the gas if there is one, and otherwise the lowest, preferring those without side reactions. Each saddle has a negative curvature in DFT, and was followed down on both sides. A lower path, or another reaction altogether, may exist. Any barrier between the gas and the path's start wasn't searched for in DFT. Beside those counts, a second search from 24 new starts, with another learned potential, offered DFT two further paths. The lowest product was also sought by a second search, from new starts.", "clusters": "A value “on a cluster” is the slab's in HSE06-D3(BJ), plus the named method's less HSE06-D3(BJ)'s on H14Cl2Si6, which is cut from each structure around the reacting atoms, with H on its 10 cut bonds. A gas is its own cluster. Those runs are PySCF's, all-electron and scalar-relativistic (X2C), with density fitting and no counterpoise correction. The functionals are in x2c-TZVPPall with added diffuse functions, and the VV10 and rVV10 terms are evaluated on densities that were converged without them. CCSD(T) is on restricted Hartree–Fock orbitals in x2c-TZVPPall, with a frozen core, and without the empty natural orbitals that MP2 and HSE06 hardly fill. MP2 adds those orbitals and the step to x2c-QZVPPall with diffuse functions, without extrapolating. Whatever the cluster leaves out, such as most of a molecule's binding by dispersion, stays the hybrid's. As a test of the cut, the change from r²SCAN+rVV10 to HSE06-D3(BJ) in the barrier differs by 0.00 eV between cluster and slab, or 0% of that value. In six steps of deposition, ωB97M-V's values on a cluster lay a mean 0.07 eV (6%) from its values on the whole slab in our DFT code, mostly binding more, and 0.19 eV (25%) for one adsorption.", "zero_point_terms": "They are harmonic, from the vibrations of 12 atoms at and around the reacting bonds, with all the others held. DFT's are from central differences of 0.03 Å, which soften the turning of an X–H, so that a free H₂'s or HF's reads up to about 200i cm⁻¹. "}, "known_errors": ["Where 17 saddles from the same search were set against experiments, mostly for small molecules on silicon and metals, r²SCAN+rVV10's energy from the gas was off by 0.38 eV on average (70% of their mean size), and too low in 16. Against seven measured activation energies of eliminations from silanes, halodisilanes and germanes in the gas, r²SCAN+rVV10 with zero-point terms was off by 0.18 eV on average (8%), and missed our mark on the changes between like reactions (0.28 eV off, or about 100% of their mean size). On those molecules ωB97M-V (7%) and CCSD(T) (5%) met our marks. The highest step of one atom's removal didn't predict the measured activation energies of eight whole etches of Si and SiO₂, and missed our mark. Three of those, all by halogens or their atoms, had a stage for which no path to a stable product was found, and the other five were off by 0.8 eV on average (about 80%). These checks, and any counts of repeated searches, are from calculations in our DFT code, another code. The quickest 26 of 28 steps that were searched afresh in both codes had the same sort of outcome, though in one a search found only a part of the path. Their r²SCAN+rVV10 barriers and other energies differed by a mean 0.018 eV (under 2%), and by at most 0.05 eV but for two reaction energies (0.13 and 0.28 eV), whose searches probably found different products. The other 2 weren't compared.", "In a random 44 steps with a whole barrier, a harder search from another seed moved that by a mean 0.04 eV (3%), and lowered no highest saddle by over 0.05 eV, but in two it found only a barrier 0.3 or 0.5 eV (5 or 48%) higher. Of eight with a partial or stray path, it lowered one by 1.05 eV (75% of those barriers' mean). Of 11 with no barrier, it gave a saddle in one. ", "Energies are electronic ones, extrapolated to no smearing, with no zero-point, thermal or entropy terms and no spin–orbit coupling. They hold for this slab and coverage, and the slab's size wasn't varied for this case."], "reacting_bonds": {"mechanism_searched": "The reacting Si atom gains Cl, and the Si atom from which it parts gains H.", "site_and_mechanism": "directly", "bonds_to_form": ["Si49–Cl85", "Si58–H86"], "bonds_to_break": ["Cl85–H86", "Si49–Si58"]}, "outcome": "One saddle was found on the path.", "values": [{"quantity": "barrier", "definition": "The energy of the saddle less that of the path's start.", "eV": {"r²SCAN+rVV10": 2.01, "CCSD(T) on a cluster": 2.29, "HSE06-D3(BJ)": 2.15, "rev-vdW-DF2": 1.9, "RPBE": 2.24, "ωB97M-V on a cluster": 2.18}, "agreement": "The slab's 3 methods with dispersion span 0.25 eV, or 12% of r²SCAN+rVV10's value.", "zero_point_term_to_add_eV": {"r²SCAN+rVV10": -0.03}}, {"quantity": "saddle's energy from the gas", "definition": "The energy of the saddle less that of the reactants apart. It's negative where the saddle lies below the gas's level.", "eV": {"r²SCAN+rVV10": 1.82, "CCSD(T) on a cluster": 2.11, "HSE06-D3(BJ)": 1.92, "rev-vdW-DF2": 1.7, "RPBE": 2.25, "ωB97M-V on a cluster": 1.99}, "agreement": "The slab's 3 methods with dispersion agree on the sign, and span 0.22 eV, or 12% of r²SCAN+rVV10's value. RPBE, without dispersion, has the same sign as r²SCAN+rVV10.", "zero_point_term_to_add_eV": {"r²SCAN+rVV10": 0.0}}, {"quantity": "reverse barrier", "definition": "The energy of the saddle less that of the path's end.", "eV": {"r²SCAN+rVV10": 0.96, "CCSD(T) on a cluster": 1.22, "HSE06-D3(BJ)": 1.09, "rev-vdW-DF2": 0.87, "RPBE": 0.73, "ωB97M-V on a cluster": 1.24}, "agreement": "The slab's 3 methods with dispersion span 0.22 eV, or 23% of r²SCAN+rVV10's value.", "zero_point_term_to_add_eV": {"r²SCAN+rVV10": -0.07}}, {"quantity": "adsorption energy", "definition": "The energy of the path's start less that of the reactants apart. It's negative where the gas binds, before it reacts. Only places near the reacting sites were searched.", "eV": {"r²SCAN+rVV10": -0.2, "CCSD(T) on a cluster": -0.18, "HSE06-D3(BJ)": -0.22, "rev-vdW-DF2": -0.2, "RPBE": 0.01, "ωB97M-V on a cluster": -0.19}, "agreement": "The slab's 3 methods with dispersion agree on the sign, and span 0.02 eV, or 10% of r²SCAN+rVV10's value.", "zero_point_term_to_add_eV": {"r²SCAN+rVV10": 0.03}}, {"quantity": "reaction energy", "definition": "The energy of the path's end less that of the reactants apart. It's negative where the step releases energy. The product is the minimum in which this path ends, and may not be the lowest.", "eV": {"r²SCAN+rVV10": 0.86, "CCSD(T) on a cluster": 0.89, "HSE06-D3(BJ)": 0.83, "rev-vdW-DF2": 0.83, "RPBE": 1.52, "ωB97M-V on a cluster": 0.76}, "agreement": "The slab's 3 methods with dispersion agree on the sign, and span 0.03 eV, or 3% of r²SCAN+rVV10's value. RPBE, without dispersion, has the same sign as r²SCAN+rVV10.", "zero_point_term_to_add_eV": {"r²SCAN+rVV10": 0.07}}], "rate_constants": {"about": "log₁₀ of rates in s⁻¹ over one saddle at one site, by harmonic transition-state theory. Each takes its method's energies, and r²SCAN+rVV10's quantum vibrations of the atoms that the zero-point terms cover, with those under 50 cm⁻¹ raised to that. The spread is that of the methods with dispersion. It isn't the whole error, since tunnelling, other paths, anharmonic motion and the other atoms' entropy are left out. None is given where a barrier is too low for the theory, or from a molecule that the method binds by under 3kT. They haven't been checked against measurements, and aren't rates of growth or etching.", "tables": [{"of": "From the gas over the saddle. It's for a free site and an ideal gas at 1 Torr, and holds while adsorbed molecules mostly desorb again. None is given where they would mostly fill the site.", "rates": [{"celsius": 25, "log10_per_second": {"r²SCAN+rVV10": -27.8, "CCSD(T) on a cluster": -32.8, "HSE06-D3(BJ)": -29.6, "rev-vdW-DF2": -25.7, "RPBE": -35.1, "ωB97M-V on a cluster": -30.8}, "spread_in_decades": 7.1}, {"celsius": 250, "log10_per_second": {"r²SCAN+rVV10": -14.6, "CCSD(T) on a cluster": -17.4, "HSE06-D3(BJ)": -15.6, "rev-vdW-DF2": -13.4, "RPBE": -18.7, "ωB97M-V on a cluster": -16.2}, "spread_in_decades": 4.0}, {"celsius": 600, "log10_per_second": {"r²SCAN+rVV10": -7.4, "CCSD(T) on a cluster": -9.1, "HSE06-D3(BJ)": -8.0, "rev-vdW-DF2": -6.7, "RPBE": -9.8, "ωB97M-V on a cluster": -8.4}, "spread_in_decades": 2.4}]}, {"of": "From the path's start over the saddle. The molecule can desorb instead, so this doesn't rank gases by how readily they react.", "rates": [{"celsius": 25, "log10_per_second": {"r²SCAN+rVV10": -21.5, "CCSD(T) on a cluster": -26.2, "HSE06-D3(BJ)": -23.8, "rev-vdW-DF2": -19.6, "RPBE": null, "ωB97M-V on a cluster": -24.4}, "spread_in_decades": 6.6}, {"celsius": 250, "log10_per_second": {"r²SCAN+rVV10": -7.2, "CCSD(T) on a cluster": -9.8, "HSE06-D3(BJ)": -8.5, "rev-vdW-DF2": -6.1, "RPBE": null, "ωB97M-V on a cluster": -8.8}, "spread_in_decades": 3.7}]}, {"of": "Backwards from the path's end over the saddle.", "rates": [{"celsius": 25, "log10_per_second": {"r²SCAN+rVV10": -2.0, "CCSD(T) on a cluster": -6.5, "HSE06-D3(BJ)": -4.2, "rev-vdW-DF2": -0.5, "RPBE": 1.8, "ωB97M-V on a cluster": -6.7}, "spread_in_decades": 6.2}, {"celsius": 250, "log10_per_second": {"r²SCAN+rVV10": 4.7, "CCSD(T) on a cluster": 2.1, "HSE06-D3(BJ)": 3.4, "rev-vdW-DF2": 5.5, "RPBE": 6.8, "ωB97M-V on a cluster": 2.0}, "spread_in_decades": 3.5}, {"celsius": 600, "log10_per_second": {"r²SCAN+rVV10": 8.3, "CCSD(T) on a cluster": 6.7, "HSE06-D3(BJ)": 7.5, "rev-vdW-DF2": 8.8, "RPBE": 9.6, "ωB97M-V on a cluster": 6.7}, "spread_in_decades": 2.1}]}]}, "notes": ["A separate search over sites and conformers found no product of this equation alone that lies more than 0.05 eV below this path's."], "states": {"about": "All of these are r²SCAN+rVV10's, unless a key names another method. An atom's number is its place in the cell, and a bonded neighbour is any atom within about 1.3 times the sum of the covalent radii, which at a saddle can be a mere contact. Energies count from the surface before the step, with any arriving gas far away. An imaginary wavenumber is from DFT's curvature along a direction that the optimiser's model gave, so its size is roughly a lower limit. Stiff vibrations are the harmonic ones above 1300 cm⁻¹, of the atoms around the reacting bonds alone. A slab's gap and edges are those of the whole thin slab at its k-points, surface states and underside included, so they aren't the material's own. Those points omit Γ, so they can overstate even the slab's gap, and serve only to compare states. Where a molecule has no bound empty level, its LUMO is a state of its box. The dipole is the whole cell's, and is positive where its positive end is on top. Bader's charges are left out where their basins were doubtful, and on a slab with covalent bonds between like atoms, where their signs can mislead. Hirshfeld's are on another scale, and are usually several times smaller. ", "in_order": [{"state": "the surface before the step", "is": "a minimum", "lengths_Å": {"Si49–Si58": 2.34}, "stiff_vibrations_per_cm": [2150, 2152, 2155], "bonded_neighbours_Å": {"Si49": "Cl84 2.09, Si58 2.34, Si56 2.34, Si46 2.35", "Si58": "H81 1.49, Si49 2.34, Si51 2.34, Si40 2.34"}, "hirshfeld_charges_e": {"Si49": 0.1, "Si58": 0.06}, "gap_eV": {"r²SCAN+rVV10": 2.08, "HSE06-D3(BJ)": 2.51}, "band_edges_from_the_vacuum_eV": {"r²SCAN+rVV10": {"highest_filled": -5.47, "lowest_empty": -3.39}, "HSE06-D3(BJ)": {"highest_filled": -5.71, "lowest_empty": -3.2}}, "dipole_e_Å": -0.11}, {"state": "the arriving gas", "is": "a molecule of HCl", "lengths_Å": {"Cl85–H86": 1.28}, "stiff_vibrations_per_cm": [2979], "bonded_neighbours_Å": {"Cl85": "H86 1.28", "H86": "Cl85 1.28"}, "hirshfeld_charges_e": {"Cl85": -0.11, "H86": 0.11}, "homo_lumo_gap_eV": {"r²SCAN+rVV10": 7.79, "HSE06-D3(BJ)": 8.3}}, {"state": "the path's start", "is": "a minimum", "energy_eV": -0.2, "lengths_Å": {"Si49–Cl85": 4.27, "Si58–H86": 3.74, "Cl85–H86": 1.29, "Si49–Si58": 2.34}, "stiff_vibrations_per_cm": [2154, 2164, 2165, 2806], "bonded_neighbours_Å": {"Si49": "Cl84 2.11, Si58 2.34, Si56 2.34, Si46 2.35", "Si58": "H81 1.49, Si49 2.34, Si40 2.34, Si51 2.34", "Cl85": "H86 1.29", "H86": "Cl85 1.29"}, "hirshfeld_charges_e": {"Si49": 0.1, "Si58": 0.06, "Cl85": -0.11, "H86": 0.07}, "gap_eV": {"r²SCAN+rVV10": 2.08, "HSE06-D3(BJ)": 2.52}, "dipole_e_Å": -0.29}, {"state": "the saddle", "is": "a saddle", "energy_eV": 1.82, "lengths_Å": {"Si49–Cl85": 2.69, "Si58–H86": 1.63, "Cl85–H86": 2.01, "Si49–Si58": 2.82}, "angles_deg": {"H86–Cl85–Si49": 37, "Si58–Si49–Cl85": 78, "Cl85–H86–Si58": 145, "Si49–Si58–H86": 30}, "imaginary_wavenumber_per_cm": 351, "stiff_vibrations_per_cm": [1781, 2171, 2182, 2222], "bonded_neighbours_Å": {"Si49": "H86 1.63, Cl84 2.05, Cl85 2.69, Si56 2.33, Si46 2.46, Si58 2.82", "Si58": "H81 1.49, H86 1.63, Si51 2.32, Si40 2.33, Si49 2.82", "Cl85": "Si49 2.69", "H86": "Si58 1.63, Si49 1.63"}, "hirshfeld_charges_e": {"Si49": 0.19, "Si58": 0.14, "Cl85": -0.29, "H86": -0.05}, "gap_eV": {"r²SCAN+rVV10": 1.97, "HSE06-D3(BJ)": 2.4}, "dipole_e_Å": -0.61}, {"state": "the path's end", "is": "a minimum", "energy_eV": 0.86, "lengths_Å": {"Si49–Cl85": 2.1, "Si58–H86": 1.51, "Cl85–H86": 2.65, "Si49–Si58": 3.2}, "stiff_vibrations_per_cm": [2009, 2159, 2181, 2206], "bonded_neighbours_Å": {"Si49": "H86 1.90, Cl84 2.10, Cl85 2.10, Si56 2.36, Si46 2.44", "Si58": "H81 1.48, H86 1.51, Si40 2.30, Si51 2.33", "Cl85": "Si49 2.10", "H86": "Si58 1.51, Si49 1.90"}, "hirshfeld_charges_e": {"Si49": 0.18, "Si58": 0.12, "Cl85": -0.07, "H86": -0.09}, "gap_eV": {"r²SCAN+rVV10": 2.03, "HSE06-D3(BJ)": 2.47}, "dipole_e_Å": -0.19, "other_bonds_since_the_reactants": "Si49–H86 formed"}]}, "structures": {"about": "Positions in Å of the reacting groups and the atoms that hold them, with the vacuum along +z. The minima and saddles are r²SCAN+rVV10's. The slab is periodic in its plane, so two bonded atoms may be printed a cell apart.", "the path's start": "Si40 7.69 6.81 12.94; Si46 5.76 2.71 12.97; Si49 5.77 4.15 14.83; Si51 9.61 4.09 14.87; Si56 3.82 5.45 14.86; Si58 7.71 5.46 14.85; H81 7.69 6.32 16.07; Cl84 5.77 3.02 16.61; Cl85 5.80 6.08 18.64; H86 5.82 4.94 18.04", "the saddle": "Si40 7.66 6.82 12.88; Si46 5.80 2.84 13.08; Si49 5.56 4.17 15.14; Si51 9.66 4.01 14.85; Si56 3.70 5.54 14.91; Si58 7.97 5.61 14.84; H81 8.23 6.58 15.94; Cl84 5.68 2.55 16.40; Cl85 5.69 5.56 17.45; H86 6.69 5.18 15.75", "the path's end": "Si40 7.79 6.91 12.79; Si46 5.72 2.68 13.17; Si49 5.36 3.79 15.31; Si51 9.62 4.14 14.81; Si56 3.75 5.48 14.95; Si58 7.87 5.68 14.72; H81 7.78 6.54 15.92; Cl84 4.11 2.60 16.52; Cl85 6.83 3.85 16.82; H86 6.51 5.07 14.49"}, "run_times": ["search for the step's paths with the learned potential PET-MAD and D3(BJ) (86 atoms): 1,404 s on 16 vCPUs (AMD EPYC).", "starts for a second search with the learned potential PET-MAD and D3(BJ) (86 atoms): 226 s on 8 vCPUs (AMD EPYC).", "searches for saddles and their ends with a learned potential, and not DFT (86 atoms): 57 s on one shared H100.", "single points on a second search's paths with the learned potential PET-MAD and D3(BJ) (86 atoms): 34 s on 4 vCPUs (AMD EPYC).", "search for the lowest product with the learned potential PET-MAD and D3(BJ) (86 atoms): 197 s on 16 vCPUs (AMD EPYC).", "first guesses at the step's saddles with the learned potential PET-MAD and D3(BJ) (86 atoms): 288 s on 16 vCPUs (AMD EPYC).", "relaxations with a learned potential, and not DFT (86 atoms): 65 s on one shared H100.", "checks of the proposed structures with the learned potential PET-MAD and D3(BJ) (86 atoms): 22 s on 8 vCPUs (AMD EPYC).", "single points of a molecule or a capped cluster in HSE06-D3(BJ), ωB97M-V, r²SCAN+rVV10, in a triple-zeta basis, in PySCF, 5 runs (2 to 22 atoms): 6 to 249 s each on 8 vCPUs (AMD EPYC).", "CCSD(T) of a molecule or a capped cluster in a triple-zeta basis, with MP2 in a quadruple-zeta one, in PySCF, 4 runs (20 to 22 atoms): 307 to 750 s each on 16 vCPUs (AMD EPYC, Intel Xeon).", "CCSD(T) of a molecule or a capped cluster in a triple-zeta basis, with MP2 in a quadruple-zeta one, in PySCF (2 atoms): 8 s on 8 vCPUs (AMD EPYC)."]}